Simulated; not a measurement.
{"formula": "Hf3Ru", "space_group": "Immm", "property": "optical response and colour of a metal", "method": {"name": "r²SCAN", "program": "dft", "known_error": "In our tests on 21 metals, its reflectance near 633 nm missed the measured one by 4 percentage points in the median, but by 19 to 28 in copper, TiN and AuAl₂, and in an earlier test by 38 in VN."}, "notes": ["The spectrum is that of independent particles, without local fields or spin–orbit coupling. The free electrons' damping isn't calculated, but taken as 0.1 eV. The transitions between bands are smeared by 0.1 eV, and their lifetimes, which would smooth peaks and dips, are left out.", "A reflectance is a flat surface's at normal incidence, and the colour is that of its mirror reflection in daylight. They and ε are means over polarisations. The film is free-standing and has that mean ε, and the sunlight is AM1.5G. The sphere is far smaller than the wavelength, and a value for a range is a mean over photon energy.", "The lowest plasmon is taken as the first energy at which ε₁ rises through zero with an ε₂ under 2, or under 5 if that zero is sharp. The strongest peak of energy loss can lie far higher. Over 8 eV ε₁ often grazes zero, so the plasmon can be many eV wide, and another zero could have counted. Its energy hasn't been tested against measurement."], "values": {"unscreened_plasma_energy_of_free_electrons_eV": 4.04, "least_unscreened_plasma_energy_over_polarisations_eV": 3.74, "polarisation_of_plasmon_and_onset": "along a", "lowest_plasmon_eV": 19.38, "interband_onset_eV": null, "reflectance_percent": {"450 nm": 52, "550 nm": 54, "633 nm": 55, "650 nm": 55}, "permittivity_at_633_nm": {"ε1": 2.7, "ε2": 23}, "interband_ε2": {"0.5 eV": 62, "0.75 eV": 38, "1 eV": 33, "1.25 eV": 29, "1.5 eV": 25, "2 eV": 23, "3 eV": 17, "5 eV": 12}, "colour_CIELAB": {"L*": 78, "a*": 0, "b*": 2, "C*": 2}, "sunlight_absorbed_by_an_opaque_piece_percent": 43, "daylight_through_a_10_nm_film_percent": 20, "width_of_hyperbolic_range_eV": 0.0, "absorption_of_a_small_sphere_in_water_um2_per_um3": {"400 to 700 nm": 13, "700 to 1350 nm": 4.9}, "mean_interband_ε2_from_800_to_2500_nm": 35}, "structure": {"cell": {"a": 3.292, "b": 4.83, "c": 9.783}, "sites": [["Hf", "2a", 0, 0, 0], ["Hf", "4j", 0.5, 0, 0.2792], ["Ru", "2c", 0.5, 0.5, 0]], "relaxed_in": "r²SCAN", "starting_structure": "a calculated one from the Alexandria database"}, "ground_state": {"method": "r²SCAN", "program": "dft", "energy_above_hull_meV_per_atom": 61, "magnetic_order": "none"}, "notes_on_the_results": {"notes": ["The free electrons' plasma energy is 4.04 eV (4.5 along a, 3.8 along b and 3.7 along c). The plasmon is given for light polarised along a, where the crystal conducts best. That polarisation's ε₁ first rises through zero at 1.02 eV, but with an ε₂ of 35 that is too damped to count as a plasmon. The lowest zero that is sharp, or has little loss, is the plasmon at 19.38 eV.", "For light polarised along a, the ε₂ of the transitions between bands is already over 1 at 0.3 eV, the lowest energy that is looked at, so no onset is given. A clear window, in which it stays under 1 just above the plasmon, is looked for only where the plasmon lies under 5 eV.", "At 633 nm, by axis, ε is −2.8 + 21i along a, −0.09 + 27i along b and 11 + 22i along c. Depending on the polarisation, it reflects 57% along a, 58% along b and 51% along c, a contrast of 8 points by the unrounded values.", "The absorption of a small sphere of it in water has no strong, clear peak between 0.5 and 5 eV, but rises to 46 μm² per μm³ by 5 eV. The sphere's plasmon needs ε₁ near −3.5 and a small ε₂.", "From 0.92 eV to 3.09 eV, ε₁ is negative for one polarisation and positive for another, and that is the widest of several such stretches. But to count as hyperbolic it has to be larger in size than ε₂ in both, and no such range is 0.05 eV wide. Within that stretch it comes nearest at 2.76 eV, where ε is 0.68 + 19i along a, −4.6 + 14i along b and 4.4 + 19i along c."]}, "run_times": {"this_property": ["r²SCAN single point with independent-particle optics (4 atoms, 960 k-points, 480-point k-mesh for the optics, 92 bands, k·p interpolation between the k-points): 69 s on 4 vCPUs (AMD EPYC)."]}}